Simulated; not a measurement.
{"material": "amorphous Hf₇₁Ti₁₄Al₉Zr₆ oxide", "nominal_atomic_percent": {"Al": 3.05, "Hf": 24.03, "O": 66.16, "Ti": 4.74, "Zr": 2.03}, "how_its_cells_were_made": "The learned potential PET-MAD-S 1.6 cooled 6 melts of about 100 atoms (starting temperature 4000 to 4400 K) at 88 to 98 K/ps, with its pressure corrected to DFT's, to 45% of their starting temperature, and then to 300 K in a few ps. VASP, in r²SCAN+rVV10 without spin, then relaxed each glass's atoms and volume at 0 K. Springs kept the hot anions from pairing. So fast a quench leaves more disorder than a real glass has, and the composition may really crystallise or unmix.", "cells": 6, "density": {"method": "The volume that VASP's r²SCAN+rVV10 gave after the learned potential's quench.", "known_error": "It was 4% from the measured density (root mean square) in 45 oxide glasses and dense films.", "g_per_cm3": 8.08}, "thermal_conductivity": {"method": "Calculated by the harmonic theory of Allen and Feldman, in r²SCAN+rVV10 without spin, by our plane-wave PAW DFT code. That relaxed each cell's atoms again at its volume, to 0.003 eV/Å, and found its force constants by perturbation theory, at 500 eV and Γ. They were interpolated to 4×4×4 wavevectors, with the long-ranged forces of the Born charges. A mode's diffusivity sums its couplings to the others by the heat flux, and we gave that sum's delta function a Gaussian's standard deviation of 1.2 meV, which is four spacings of the lower half of the modes. The modes have Bose–Einstein statistics, and the structure is frozen at every temperature. Anharmonicity, the long free paths of sound waves, any electrons' heat and a film's interfaces are left out.", "known_error": "It usually reads low, and it failed its check on films. For about 55 bulk oxide glasses at room temperature, it gave a median 0.8 of the measured value, and 0.65 to 1.1 for eight in ten. About a quarter of those were measured as diffusivities, which we multiplied by our own heat capacities. For 19 oxide and nitride films the median was 0.8 too, but that range was 0.5 to 1.6, and it predicted the changes between one laboratory's films no better than assuming none. In–Zn and In–Ga–Zn oxides read 0.45 to 0.75, and no oxide of Hf or Zr could be checked. Other temperatures are nearly unchecked, and the cold values can be much lower still, as Si₃N₄'s was at 100 K.", "numerical_tests": "In tests on three to fourteen oxide cells each, other k-points, a higher cutoff or HSE06 moved the value at 300 K by under 2%. Twice the atoms moved Al₂O₃'s by 2%, and SiO₂'s by −1 ± 8%. VASP's force constants, with our own sum, agreed within 3% in two cells.", "at_300_k_w_per_m_k": 0.862, "its_standard_error_over_the_cells": 0.02, "by_cell_at_300_k_w_per_m_k": {"1": 0.862, "2": 0.923, "3": 0.882, "4": 0.902, "5": 0.82, "6": 0.782}, "thermal_diffusivity_at_300_k_mm2_per_s": 0.337, "by_temperature_w_per_m_k": {"100 K": 0.393, "150 K": 0.561, "200 K": 0.692, "250 K": 0.79, "300 K": 0.862, "400 K": 0.952, "500 K": 1.0, "600 K": 1.03}}, "minimum_thermal_conductivity": {"method": "Cahill and Pohl's formula, for comparison, with the speeds of sound from Voigt's averages of VASP's r²SCAN+rVV10 elastic constants. For those a learned potential proposed how the ions follow a strain.", "known_error": "For about 75 oxides and nitrides, the value at 300 K was a median 1.0 times the measured one, and 0.7 to 1.6 for eight in ten. Such cells' Young's moduli average about a fifth under the measured ones, so the speeds are probably a tenth low.", "longitudinal_and_transverse_speeds_km_per_s": [5.08, 2.68], "at_300_k_w_per_m_k": 0.98, "at_high_temperature_w_per_m_k": 1.1}, "thermodynamics": {"method": "Our harmonic sums over the same r²SCAN+rVV10 modes of our DFT code, at constant volume.", "known_error": "They weren't checked against measurements. They leave out anharmonicity, expansion, the glass transition and the configurational entropy.", "heat_capacity_j_per_g_k": {"100 K": 0.126, "150 K": 0.192, "200 K": 0.246, "250 K": 0.286, "300 K": 0.316, "400 K": 0.355, "500 K": 0.377, "600 K": 0.391}, "vibrational_entropy_at_300_k_j_per_k_and_mole_of_atoms": 19.0, "zero_point_energy_mev_per_atom": 70.8}, "vibrations": {"method": "Our sums over the same harmonic r²SCAN+rVV10 modes and Allen–Feldman diffusivities of our DFT code, with the cells pooled. A participation ratio is 1 where all atoms share a mode's energy equally.", "known_error": "They weren't checked against measurements. In four cells of various glasses, VASP's wavenumbers agreed within about 5 cm⁻¹ (root mean square). So small a cell describes the lowest band poorly, and overstates a localised mode's participation ratio.", "columns": ["per cent of the modes", "their mean diffusivity in mm²/s", "per cent of the conductivity at 300 K", "their mean participation ratio at Γ", "per cent of the infrared intensity at Γ, by the Born charges of every cell"], "by_wavenumber_per_cm": {"0 to 50": [1.4, 0.89, 4.8, 0.14, 0.1], "50 to 100": [7.1, 0.491, 13.7, 0.22, 0.6], "100 to 150": [9.4, 0.377, 13.7, 0.24, 1.2], "150 to 200": [8.3, 0.317, 9.9, 0.33, 2.5], "200 to 250": [7.7, 0.278, 7.8, 0.37, 6.1], "250 to 300": [7.2, 0.283, 7.1, 0.37, 9.6], "300 to 350": [7.1, 0.307, 7.1, 0.38, 13.5], "350 to 400": [7.2, 0.314, 7.0, 0.37, 12.3], "400 to 450": [7.2, 0.323, 6.7, 0.37, 13.1], "450 to 500": [7.0, 0.315, 5.9, 0.36, 9.8], "500 to 550": [6.9, 0.295, 4.9, 0.33, 9.1], "550 to 600": [5.8, 0.285, 3.6, 0.31, 6.8], "600 to 650": [4.4, 0.294, 2.6, 0.29, 5.0], "650 to 700": [3.4, 0.321, 2.0, 0.29, 2.5], "700 to 750": [3.7, 0.287, 1.7, 0.25, 2.5], "750 to 800": [3.0, 0.239, 1.0, 0.19, 2.3], "800 to 850": [1.9, 0.175, 0.4, 0.12, 1.5], "850 to 900": [1.0, 0.097, 0.1, 0.05, 1.0], "900 to 950": [0.2, 0.056, 0.0, 0.04, 0.3], "950 to 1000": [0.1, 0.038, 0.0, 0.02, 0.1]}}, "dielectric_response": {"method": "Perturbation theory in r²SCAN+rVV10 by our DFT code, on a shifted 2×2×2 mesh, with the ions' part from the harmonic modes at Γ. One soft mode can dominate that part in a cell, so these are medians over every cell.", "known_error": "These weren't themselves checked against measurements. In 356 oxide cells both constants were a median 2% above those of a method in VASP, whose static constant erred by about 25% against measured oxides. That one was 1.6 to 1.8 times too high for five of nine films with much La or Zr, and only 0.4 to 0.6 of the four highest measured constants, those of Nb₂O₅, SrTa₂O₆, LaLuO₃ and a bismuth borate.", "electronic_dielectric_constant": 4.46, "static_dielectric_constant": 18.8, "mean_born_charges_e": {"Al": 3.13, "Hf": 5.02, "O": -2.45, "Ti": 4.72, "Zr": 5.03}}, "run_times": ["r²SCAN+rVV10 relaxation, perturbation theory with a field and Allen–Feldman sums in our DFT code, 6 runs (98 to 103 atoms): 694 to 1,104 s each on 16 vCPUs (AMD EPYC, Intel Xeon)."]}